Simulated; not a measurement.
{"formula": "SrCaPd2Al4", "space_group": "Amm2", "property": "electric field gradients and quadrupole couplings", "method": {"name": "r²SCAN", "program": "our DFT code", "known_error": "In our tests on 74 crystals, 83 quadrupole couplings of various elements lay typically 10% from the measured ones, and within 25% four times in five, though small ones can be far off."}, "notes": ["The gradients are for atoms at rest. Vzz is the tensor's principal value of largest size. A coupling is the size of eQVzz/h, for the isotope's tabulated quadrupole moment Q (Stone, IAEA, INDC(NDS)-0833, 2021). A site's number counts its element's sites in the structure's order."], "caution": "Some of these results are doubtful; see the notes after them.", "structure": {"cell": {"a": 7.379, "b": 4.231, "c": 10.954}, "sites": [["Sr", "2a", 0, 0, 0], ["Ca", "2b", 0.5, 0, 0.0995], ["Pd", "2a", 0, 0, 0.2722], ["Pd", "2b", 0.5, 0, 0.8285], ["Al", "4c", 0.1934, 0, 0.7234], ["Al", "4c", 0.3132, 0, 0.3729]], "relaxed_in": "r²SCAN", "starting_structure": "a calculated one from the Open Quantum Materials Database"}, "values": {"sites": {"Sr": {"Vzz_1e21_V_per_m2": -5.82, "asymmetry": 0.97, "isotope": "87Sr", "quadrupole_coupling_size_MHz": 42.9, "highest_NQR_line_MHz": 6.58}, "Ca": {"Vzz_1e21_V_per_m2": -2.95, "asymmetry": 0.84, "isotope": "43Ca", "quadrupole_coupling_size_MHz": 2.91, "highest_NQR_line_MHz": 0.577}, "Pd1": {"Vzz_1e21_V_per_m2": 9.37, "asymmetry": 0.11, "isotope": "105Pd", "quadrupole_coupling_size_MHz": 150, "highest_NQR_line_MHz": 44.8}, "Pd2": {"Vzz_1e21_V_per_m2": 7.34, "asymmetry": 0.43, "isotope": "105Pd", "quadrupole_coupling_size_MHz": 117, "highest_NQR_line_MHz": 34.0}, "Al1": {"Vzz_1e21_V_per_m2": 2.44, "asymmetry": 0.14, "Vzz_axis": "at 73° to its shortest bond (to Pd)", "isotope": "27Al", "quadrupole_coupling_size_MHz": 8.66, "highest_NQR_line_MHz": 2.59}, "Al2": {"Vzz_1e21_V_per_m2": 2.87, "asymmetry": 0.0, "Vzz_axis": "at 69° to its shortest bond (to Pd)", "isotope": "27Al", "quadrupole_coupling_size_MHz": 10.2, "highest_NQR_line_MHz": 3.05}}}, "ground_state": {"method": "r²SCAN", "program": "our DFT code", "energy_above_hull_meV_per_atom": 12, "magnetic_order": "none"}, "notes_on_the_results": {"notes": ["By Löwdin's projections, Al1's p orbital along the axis of Vzz holds 0.74 electrons, and the two across it 0.78 each on average; Al2's p orbital along the axis of Vzz holds 0.73 electrons, and the two across it 0.79 each on average. These counts move charge from anions to cations, so they compare only between sites with like neighbours, and to about 0.03 electron. In our tests an imbalance of under 0.2 electron followed the gradient poorly.", "The gradient at Pd1 and Pd2 is what is left of large parts that cancel. In our repeats of gradients over 0.3 × 10²¹ V/m² that passed our other checks, our DFT code's and VASP's sizes differed by over a quarter at 3 of 36 sites of Pd and 12 of 55 of Pt.", "At Sr, Ca, Pd1 and Pd2, a coarser mesh of k-points may change the gradient by up to a quarter, or by 0.04 × 10²¹ V/m² where it is small.", "Where the asymmetry is near 1, Vzz's sign and axis say little."]}, "run_times": {"this_property": ["Our DFT code, r²SCAN single point with electric field gradients, 2 runs (8 atoms): 13 s (1,080 k-points) and 22 s (2,400 k-points) on 16 vCPUs (AMD EPYC).", "Our DFT code, r²SCAN single point (8 atoms, 540 k-points): 38 s on 4 vCPUs (AMD EPYC).", "Together these used 12 vCPU-minutes."]}}